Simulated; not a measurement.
{"formula": "Ag4TeO5", "space_group": "I4/m", "property": "band gap under pressure", "method": {"name": "r²SCAN, from cells of slightly less and more volume with the shape and atoms relaxed, at 0 K", "program": "dft", "known_error": "In our tests of r²SCAN on nine mostly stiff crystals without moments, the gap's dE/d ln V was on average 1.0 eV from the measured one and its dE/dP 7 meV per GPa, though a soft crystal's error per GPa can be many times that."}, "notes": ["The remaining notes are on the crystal's structure and ground state.", "The ground state's two gaps alone don't show whether spin–orbit coupling has inverted the bands.", "r²SCAN puts Cu's and Ag's filled d levels too high, so such a compound's gap is typically 0.8 to 1.5 eV too narrow, and can close."], "caution": "Some of these results are doubtful; see the notes after them.", "values": {"gap_slope_with_pressure_meV_per_GPa": -20.8, "gap_slope_with_log_volume_eV": 1.8, "least_direct_gap_slope_with_log_volume_eV": 0.48, "hydrostatic_bulk_modulus_GPa": 86.4}, "structure": {"cell": {"a": 8.395, "c": 3.901}, "sites": [["Ag", "8h", 0.142, 0.3822, 0], ["Te", "2a", 0, 0, 0], ["O", "2b", 0, 0, 0.5], ["O", "8h", 0.0848, 0.7866, 0]], "relaxed_in": "r²SCAN", "starting_structure": "a calculated one from the Alexandria database"}, "ground_state": {"method": "r²SCAN", "program": "dft", "energy_above_hull_meV_per_atom": 18, "band_gap_eV": 0.12, "band_gap_with_spin_orbit_eV": 0.11, "magnetic_order": "none"}, "notes_on_the_results": {"notes": ["With 1% less and more volume (steps of 0.01 in ln V), and the shape and atoms relaxed, the pressure changes by +0.90 and −0.83 GPa, which is a bulk modulus of 86.4 GPa. Each 1% of volume changes a by 0.47% and c by 0.07%.", "The r²SCAN gap changes by −19 meV when squeezed and by +17 meV when stretched, so dE/d ln V is 1.80 eV and dE/dP is −20.8 meV per GPa.", "The least direct gap changes by −6 meV when squeezed and by +3 meV when stretched, so its dE/d ln V is 0.48 eV and its dE/dP is −5.5 meV per GPa. The two sides differ, so that slope is rough.", "A slope of under 1 eV in the volume is within the method's error, so even its sign is unsure.", "Spin–orbit coupling may invert the bands, and these values, which leave it out, could then be far off.", "The remaining notes are on the crystal's structure and ground state.", "Another structure of this formula, one from the Materials Project in space group C2/c, lies 8 meV per atom below the crystal."]}, "run_times": {"this_property": ["r²SCAN relaxation in a fixed cell, 5 runs (10 atoms, 320 k-points): from 4 s (1 step) to 9 s (4 steps) on 16 vCPUs (AMD EPYC), summing to 34 s.", "r²SCAN single point with band energies, 3 runs (10 atoms): from 4 s to 8 s (both of those: 160 k-points, bands at 166 k-points) on 16 vCPUs (AMD EPYC), summing to 19 s.", "Together these used 14 vCPU-minutes."]}}